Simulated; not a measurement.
{"formula": "Y4Mg3Ru", "space_group": "P4/mmm", "property": "electric field gradients and quadrupole couplings", "method": {"name": "r²SCAN", "program": "dft", "known_error": "In our tests on 74 crystals, none a known magnet or with a U, 83 quadrupole couplings lay typically 10% from the measured ones, but small ones can be far off, and in four salts with nearly degenerate d orbitals Fe's Mössbauer splittings were mostly 1.6 to 3 times too large."}, "notes": ["The gradients are for atoms at rest. Vzz is the tensor's principal value of largest size. A coupling is the size of eQVzz/h, for the isotope's tabulated quadrupole moment Q (Stone, IAEA, INDC(NDS)-0833, 2021). A site's number counts its element's sites in the structure's order.", "The gradients are those of the magnetic state, whose order, uneven filling of the orbitals or slight distortion can give a site a gradient or an asymmetry that the structure's symmetry forbids. Where it makes a site's atoms differ, the largest is given. An NQR line leaves out the hyperfine field of that order, which would split it."], "caution": "Some of these results are doubtful; see the notes after them.", "structure": {"cell": {"a": 3.537, "c": 16.414}, "sites": [["Y", "2g", 0, 0, 0.1312], ["Y", "2g", 0, 0, 0.4021], ["Mg", "1c", 0.5, 0.5, 0], ["Mg", "2h", 0.5, 0.5, 0.2621], ["Ru", "1d", 0.5, 0.5, 0.5]], "relaxed_in": "r²SCAN", "starting_structure": "a calculated one from the Alexandria database"}, "values": {"sites": {"Y1": {"Vzz_1e21_V_per_m2": -0.84, "asymmetry": 0.0}, "Y2": {"Vzz_1e21_V_per_m2": 1.62, "asymmetry": 0.0}, "Mg1": {"Vzz_1e21_V_per_m2": -0.24, "asymmetry": 0.0, "Vzz_axis": "along c", "isotope": "25Mg", "quadrupole_coupling_size_MHz": 1.18, "highest_NQR_line_MHz": 0.353}, "Mg2": {"Vzz_1e21_V_per_m2": -0.02}, "Ru": {"Vzz_1e21_V_per_m2": 0.7, "asymmetry": 0.0, "isotope": "101Ru", "quadrupole_coupling_size_MHz": 7.73, "highest_NQR_line_MHz": 2.32}}}, "ground_state": {"method": "r²SCAN", "program": "dft", "energy_above_hull_meV_per_atom": 21, "magnetic_order": "ferromagnetic", "kind_of_order_is_decided_in_this_method": false}, "notes_on_the_results": {"notes": ["At Mg2, a coarser mesh of k-points changes the gradient by 23%.", "At Y1, Y2 and Ru, a coarser mesh of k-points may change the gradient by up to a quarter, or by 0.04 × 10²¹ V/m² where it is small.", "At Mg2 the asymmetry comes out as 0.00, with Vzz along c, and 25Mg's coupling and highest NQR line as 0.113 and 0.034 MHz. Only Vzz is given as a value, and it shows only that the gradient is near zero, since in a metal so small a one may be mostly the k-mesh's noise.", "The remaining notes are on the crystal's structure and ground state.", "The magnetic order is undecided, since the lowest states are too close to rank with confidence. DFT often gives a metal weak moments that the real one lacks, so this one's may not be real."]}, "run_times": {"this_property": ["r²SCAN single point with electric field gradients, 2 runs (8 atoms, spin-polarised): 28 s (900 k-points) and 42 s (1,944 k-points) on 16 vCPUs (AMD EPYC)."]}}